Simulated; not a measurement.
{"formula": "C4H6N4O8", "space_group": "P-1", "property": "orbital make-up of the electronic states", "method": {"name": "r²SCAN+rVV10, with Löwdin's projections of the states", "program": "our DFT code", "known_error": "In our tests on 61 crystals, our DFT code and VASP agreed within 0.05 eV on a centre and 1 point on a share nine times in ten, but another choice of orbitals often changes a share by 10 to 60% of itself, and typically moves a centre by 0.1 eV, or by 0.3 for an early metal's d and 0.7 for a metal's p."}, "notes": ["Our DFT code projects the states on free atoms' orbitals, made orthogonal by Löwdin's method, and our own script averages over energy, so counts and shares are approximate.", "A shell's centre is the mean energy of the middle 80% of its filled states, over all its element's atoms, and its marks are the means around their 10% and 90% points. Its count includes its share of the bonds, so a formally empty shell has one too.", "Energies are from the valence-band top, and states are counted down to −12 eV. A shell may have gaps between its marks, so its centre is a mean and needn't be a level. Weight in a distant band can pull a mark far out, and the centre too.", "The shares of the highest filled and the lowest empty state are means over any states that are degenerate with them. Those within 0.3 eV can differ, since a flatter band nearby can outweigh that state.", "The rest of the states lies in shells that aren't named, such as most elements' outer s, or in no orbital, as between the atoms.", "The remaining notes are on the crystal's structure and ground state.", "In a crystal of molecules, the gap in r²SCAN+rVV10 was typically 35 to 45% narrower than by G₀W₀ in our tests."], "caution": "Some of these results are doubtful; see the notes after them.", "structure": {"cell": {"a": 5.889, "b": 7.085, "c": 11.239, "alpha": 77.47, "beta": 77.4, "gamma": 70.22}, "sites": [["C", "2i", 0.0291, 0.0929, 0.1613], ["C", "2i", 0.0774, 0.6604, 0.6247], ["C", "2i", 0.2226, 0.8075, 0.7742], ["C", "2i", 0.2406, 0.6201, 0.7195], ["H", "2i", 0.027, 0.9626, 0.126], ["H", "2i", 0.0869, 0.1991, 0.0848], ["H", "2i", 0.1104, 0.261, 0.3399], ["H", "2i", 0.0863, 0.516, 0.6021], ["H", "2i", 0.1405, 0.7525, 0.542], ["H", "2i", 0.1572, 0.0409, 0.2268], ["O", "2i", 0.1158, 0.3282, 0.8023], ["O", "2i", 0.1479, 0.0588, 0.599], ["O", "2i", 0.2276, 0.4598, 0.9277], ["O", "2i", 0.3642, 0.8537, 0.9432], ["O", "2i", 0.3868, 0.3655, 0.1701], ["O", "2i", 0.3933, 0.6565, 0.3082], ["O", "2i", 0.4205, 0.37, 0.4308], ["O", "2i", 0.4873, 1.003, 0.6647], ["N", "2i", 0.188, 0.4537, 0.8272], ["N", "2i", 0.2964, 0.9715, 0.6674], ["N", "2i", 0.4172, 0.7586, 0.8588], ["N", "2i", 0.5046, 0.5193, 0.6563]], "relaxed_in": "r²SCAN+rVV10", "starting_structure": "a measured one from the Crystallography Open Database"}, "values": {"filled_shells": {"C 2p": {"electrons_per_atom": 3.0, "centre_eV": -4.33, "lower_mark_eV": -10.4, "upper_mark_eV": -1.1}, "H 1s": {"electrons_per_atom": 0.7, "centre_eV": -4.66, "lower_mark_eV": -11.3, "upper_mark_eV": -2.0}, "O 2p": {"electrons_per_atom": 4.3, "centre_eV": -2.64, "lower_mark_eV": -7.4, "upper_mark_eV": -0.2}, "N 2p": {"electrons_per_atom": 2.2, "centre_eV": -7.21, "lower_mark_eV": -10.9, "upper_mark_eV": -5.4}}, "shares_within_0.3_eV_of_the_valence_band_top_percent": {"O 2p": 88, "C 2p": 8, "N 2p": 1, "H 1s": 1, "the rest": 2}, "shares_within_0.3_eV_of_the_conduction_band_bottom_percent": {"O 2p": 56, "N 2p": 36, "C 2p": 3, "H 1s": 1, "the rest": 5}, "shares_of_the_highest_filled_state_percent": {"O 2p": 79, "C 2p": 14, "N 2p": 3, "H 1s": 2, "the rest": 3}, "shares_of_the_lowest_empty_state_percent": {"O 2p": 55, "N 2p": 36, "C 2p": 3, "H 1s": 1, "the rest": 5}}, "ground_state": {"method": "r²SCAN+rVV10", "program": "our DFT code", "energy_above_hull_meV_per_atom": 759, "magnetic_order": "none"}, "notes_on_the_results": {"notes": ["What a shell has below the lowest energy that is counted, as in the 2s bands of N, O and F, is left out, so its count can be short. That limit may run through a band here, so the marks and centres of C 2p, H 1s and N 2p may depend on it.", "The remaining notes are on the crystal's structure and ground state.", "Its volume ends 8% smaller than in the measured structure from which it began. The calculation leaves out thermal and zero-point expansion."]}, "run_times": {"this_property": ["Our DFT code, r²SCAN+rVV10 single point with density of states (44 atoms, 60 k-points, 450-point k-mesh for the density of states): 83 s on 16 vCPUs (AMD EPYC)."]}}